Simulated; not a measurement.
{"formula": "Sc5CoCu2", "space_group": "Pbam", "property": "orbital make-up of the electronic states", "method": {"name": "r²SCAN, with Löwdin's projections of the states", "program": "our DFT code", "known_error": "In our tests on 61 crystals, our DFT code and VASP agreed within 0.05 eV on a centre and 1 point on a share nine times in ten, but another choice of orbitals often changes a share by 10 to 60% of itself, and typically moves a centre by 0.1 eV, or by 0.3 for an early metal's d and 0.7 for a metal's p."}, "notes": ["Our DFT code projects the states on free atoms' orbitals, made orthogonal by Löwdin's method, and our own script averages over energy, so counts and shares are approximate.", "A shell's centre is the mean energy of the middle 80% of its filled states, over all its element's atoms, and its marks are the means around their 10% and 90% points. Its count includes its share of the bonds, so a formally empty shell has one too.", "Energies are from the Fermi level, and states are counted down to −12 eV, or −17 for Sc 3d. A shell may have gaps between its marks, so its centre is a mean and needn't be a level. Weight in a distant band can pull a mark far out, and the centre too.", "Densities of states are of both spins, and are converged to about 5%, except beside narrow peaks and in dips. Those at the Fermi level are averaged over about 0.1 eV, so beside a steep edge they take in its tail.", "The rest of the states lies in shells that aren't named, such as most elements' outer s, or in no orbital, as between the atoms. Most metals' empty p shells aren't projected on, so their neighbours' counts and shares take in part of that weight.", "The d shell of Sc is wide enough to take in part of the neighbours' states, so its weight in the filled states and at the Fermi level can be too high.", "The remaining notes are on the crystal's structure and ground state.", "r²SCAN puts the magnetic metals Cr, Fe and Co too low in energy beside many of their compounds, so one that has been made can seem unstable, most of all where that element is among its competing phases."], "caution": "The crystal's structure or ground state is in some doubt; see the notes after the results.", "values": {"filled_shells": {"Sc 3d": {"electrons_per_atom": 1.9, "centre_eV": -1.53, "lower_mark_eV": -3.5, "upper_mark_eV": -0.2}, "Co 3d": {"electrons_per_atom": 8.0, "centre_eV": -1.81, "lower_mark_eV": -2.4, "upper_mark_eV": -1.1}, "Cu 3d": {"electrons_per_atom": 9.7, "centre_eV": -3.31, "lower_mark_eV": -3.6, "upper_mark_eV": -2.8}}, "states_at_the_fermi_level_per_eV_per_atom": 0.79, "mean_states_per_eV_per_atom_in_ranges_from_the_fermi_level": {"−1.5 to 0 eV": 0.79, "−0.3 to 0 eV": 0.84, "0 to 0.3 eV": 0.76, "0 to 1.5 eV": 1.07}, "shares_at_the_fermi_level_percent": {"Sc 3d": 67, "Co 3d": 5, "Cu 3d": 4, "the rest": 24}, "states_at_the_fermi_level_per_eV_per_atom_of_its_element": {"Sc 3d": 0.84, "Co 3d": 0.35, "Cu 3d": 0.12}}, "structure": {"cell": {"a": 6.026, "b": 10.748, "c": 4.55}, "sites": [["Sc", "2a", 0, 0, 0], ["Sc", "4g", 0.1448, 0.2902, 0], ["Sc", "4h", 0.1727, 0.6012, 0.5], ["Co", "2c", 0, 0.5, 0], ["Cu", "4h", 0.1105, 0.8623, 0.5]], "relaxed_in": "r²SCAN", "starting_structure": "a calculated one from the Alexandria database"}, "ground_state": {"method": "r²SCAN", "program": "our DFT code", "energy_above_hull_meV_per_atom": 53, "magnetic_order": "ferrimagnetic", "kind_of_order_is_decided_in_this_method": false}, "notes_on_the_results": {"notes": ["Within 1.5 eV of the Fermi level the density of states, per eV and atom and averaged over about 0.1 eV, is highest (1.80) at +0.95 eV. Within 1.5 eV of the Fermi level it is lowest (0.43) at +0.40 eV.", "The remaining notes are on the crystal's structure and ground state.", "The magnetic order is undecided, since the lowest states are too close to rank with confidence. DFT often gives a metal weak moments that the real one lacks, so this one's may not be real."]}, "run_times": {"this_property": ["Our DFT code, r²SCAN single point with density of states (16 atoms, 192 k-points, 990-point k-mesh for the density of states, spin-polarised): 6.4 min on 32 vCPUs (Intel Xeon)."]}}